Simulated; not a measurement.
{"formula": "C10H14Cl2N8O3", "space_group": "P-1", "property": "refractive index and optical absorption", "method": {"name": "r²SCAN+rVV10 by independent particles, moved to HSE06's gap, without excitons, local fields, phonons or spin–orbit coupling", "program": "dft", "known_error": "In our tests on three crystals of molecules or rare-gas atoms the refractive index was 6 to 9% too high, partly because their relaxed cells are denser than the measured ones."}, "notes": ["Local fields, which are strong in a molecule or a molecular ion, would lower the index most along its bonds, and can halve the birefringence, though they hardly changed a carbonate's.", "The onsets rest on HSE06's gap, which is too narrow in such crystals, and leave out excitons, which lower a real edge and so take back much of that error, or reverse it. In our two tests, that gap lay 0.3 and 0.4 eV above the measured edge of absorption.", "Coordinates of k are in the reciprocal axes of the conventional cell.", "The remaining notes are on the crystal's structure and ground state.", "In a crystal of molecules, the gap in r²SCAN+rVV10 was typically 35 to 45% narrower than by G₀W₀ in our tests."], "values": {"refractive_index_at_long_wavelengths": 1.72, "electronic_permittivity": 2.94, "refractive_index_at_589_nm": 1.75, "refractive_index_at_589_nm_by_polarisation": {"at 41° from a": 1.48, "at 35° from c": 1.82, "at 48° from b": 1.92}, "birefringence_at_long_wavelengths": 0.404, "birefringence_at_589_nm": 0.447, "abbe_number": 29, "onset_of_direct_absorption_at_1_per_μm_eV": 4.69, "onset_above_band_gap_eV": 0.03, "onset_of_direct_absorption_at_10_per_μm_eV": 4.95, "direct_absorption_at_589_nm_per_μm": 0, "efficiency_of_an_ideal_solar_cell_0.5_μm_thick_by_direct_absorption_percent": 0.0}, "structure": {"cell": {"a": 8.275, "b": 9.205, "c": 10.725, "alpha": 72.08, "beta": 77.09, "gamma": 75.26}, "sites": [["C", "2i", 0.0137, 0.2047, 0.4522], ["C", "2i", 0.1317, 0.7963, 0.9591], ["C", "2i", 0.1335, 0.4382, 0.3593], ["C", "2i", 0.1664, 0.9346, 0.8794], ["C", "2i", 0.1766, 0.2784, 0.5811], ["C", "2i", 0.2338, 0.8201, 0.1413], ["C", "2i", 0.2408, 0.0246, 0.9307], ["C", "2i", 0.4278, 0.2796, 0.1099], ["C", "2i", 0.4326, 0.0834, 0.3014], ["C", "2i", 0.4793, 0.6992, 0.717], ["H", "2i", 0.0379, 0.7523, 0.6401], ["H", "2i", 0.0882, 0.8095, 0.4633], ["H", "2i", 0.0997, 0.0922, 0.4548], ["H", "2i", 0.077, 0.268, 0.6673], ["H", "2i", 0.1331, 0.6328, 0.1465], ["H", "2i", 0.1396, 0.9775, 0.7791], ["H", "2i", 0.2057, 0.5116, 0.3792], ["H", "2i", 0.2404, 0.3695, 0.5782], ["H", "2i", 0.2685, 0.1684, 0.5918], ["H", "2i", 0.3196, 0.0228, 0.1031], ["H", "2i", 0.3527, 0.2752, 0.9431], ["H", "2i", 0.3626, 0.8773, 0.3319], ["H", "2i", 0.4312, 0.4422, 0.933], ["H", "2i", 0.4368, 0.9017, 0.4663], ["O", "2i", 0.0838, 0.4714, 0.251], ["O", "2i", 0.2587, 0.7698, 0.2572], ["O", "2i", 0.2764, 0.1525, 0.8688], ["N", "2i", 0.1054, 0.3155, 0.4605], ["N", "2i", 0.164, 0.7392, 0.0855], ["N", "2i", 0.2712, 0.9581, 0.0607], ["N", "2i", 0.3939, 0.1388, 0.1785], ["N", "2i", 0.4038, 0.9443, 0.3735], ["N", "2i", 0.3992, 0.3377, 0.9861], ["N", "2i", 0.5004, 0.8372, 0.6406], ["N", "2i", 0.4922, 0.3678, 0.1612], ["Cl", "2i", 0.0425, 0.6829, 0.9057], ["Cl", "2i", 0.4048, 0.5882, 0.6444]], "relaxed_in": "r²SCAN+rVV10", "starting_structure": "a measured one from the Crystallography Open Database"}, "ground_state": {"method": "r²SCAN+rVV10", "program": "dft", "energy_above_hull_meV_per_atom": 181, "magnetic_order": "none"}, "notes_on_the_results": {"notes": ["Every transition is moved up by 0.92 eV, which makes the least direct gap 4.69 eV, as in HSE06. That is also its band gap, to within 0.02 eV.", "The transition across r²SCAN+rVV10's least direct gap, at a point near k = (0.43, 0.25, −0.18), is weak: its Kane energy 2|p|²/m is 0.09 eV, as a mean over polarisations. The first transition at that point whose mean Kane energy is 1 eV or more lies 0.44 eV higher.", "Some polarisation reaches 1 per μm at 4.69 eV, and at 5.04 eV all of them do, a spread of 0.35 eV. The first polarisation lies at 41° from b and the last at 55° from c, 78° apart.", "Up to 12 eV, the mean ε₂, smoothed by 0.1 eV, has peaks of 2.2 at 5.1 eV, 3.6 at 6.2 eV, 2.5 at 7.4 eV and 3.1 at 11.8 eV.", "The remaining notes are on the crystal's structure and ground state.", "Its volume ends 6% smaller than in the measured structure from which it began. The calculation leaves out thermal and zero-point expansion."]}, "run_times": {"this_property": ["HSE06 single point with band energies (74 atoms, 8 k-points, bands at 5 k-points): 76 s on 32 vCPUs (Intel Xeon).", "r²SCAN+rVV10 single point with independent-particle optics (74 atoms, 36 k-points, 305 bands, k·p interpolation between the k-points): 96 s on 16 vCPUs (Intel Xeon).", "r²SCAN+rVV10 single point with independent-particle optics (74 atoms, 36 k-points, 1 k-point for the optics, 112 empty bands): 80 s on 16 vCPUs (Intel Xeon).", "Together these used 87 vCPU-minutes."]}}